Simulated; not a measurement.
{"material": "amorphous SiO₂/largely crystalline HfO₂ with an oxide layer of Y, at 3.6×10¹⁴ cations/cm²", "family": "thinner and thicker dipole layers between amorphous silica and largely crystalline hafnia", "design": {"dopant": "Y", "codopant": null, "share": 50, "cations": 4}, "added_cations_1e14_per_cm2": {"Y": 3.63}, "method": "Learned potentials made this structure. NEP89 quenched the two films, and PET-MAD relaxed them, and then, with every mass set to 25 u, melted the middle of the stack at 5000 K, held it at 3200 K for 4.5 ps, cooled it to 1400 K in 9 ps and then to 100 K, and relaxed it. r²SCAN at 500 eV (PAW, Γ point, dipole correction) then relaxed it for up to 12 steps, towards 0.12 eV/Å. Atoms tagged 0 stayed where the potentials put them, and those tagged 2 moved as one body. The undoped stacks' and crystalline oxides' values were calculated beforehand in the DFT code, with the same PAW files. A threshold shift is the vacuum step of a blank, which is the same stack with a layer of HfO₂, less this stack's. The blank's layer has as many cations as this one. What HSE06 adds to the blank is taken from a blank with eight. No cell was tested for whether bonds still join the silica to the hafnia.", "check_against_measurements": "At this dose the method failed its check. With La, Al and Y, mean shifts from the blank were 0.165 V off, where predicting no shift gives 0.166, though the three came out in the measured order. From the stack with no layer, which wasn't the check's zero, they were 0.05 V off. The measured values were interpolated or scaled from other doses, and the other elements and quantities are unchecked at this one. Measured with Y alone, in other stacks: −0.14 V for 0.1 nm of its oxide, and −0.22 V for 0.7 nm (Zheng et al., IEEE Transactions on Electron Devices, 2022).", "limits": "There is no silicon channel, gate metal or fixed charge, and the layer was put at the interface by hand. The potentials have no explicit long-range electrostatics. PET-MAD's energies favour large dipoles more than r²SCAN's do, so it probably exaggerates differences between layers. The slab's free faces can set its gap. The melt's height is fixed by an assumed volume for each oxide, which the added thickness mostly repeats.", "note": "This is one small glass. Its step scatters from glass to glass by 0.6 to 1.2 V, depending on the layer, so only the mean of many is a prediction. A state's shares are as the DFT code divides it among the atoms, and another division would give other shares.", "zero_of_the_shifts": "The blank only adds HfO₂ to HfO₂, which should shift nothing, yet its vacuum step lies 0.21 ± 0.05 V from that of the stack with no layer, for an unknown cause. So the zero of these shifts is unsure by about that much, and those from the blank were mostly more negative than the measured ones. This layer's mean shift is negative from the blank and positive from the stack with no layer, so the calculation doesn't show which way it moves a threshold.", "threshold_shift_of_all_cells_V": {"mean": -0.165, "standard_error": 0.071, "cells": 128, "mean_from_the_stack_with_no_layer": 0.048}, "r2SCAN": {"vacuum_step_hafnia_less_silica_eV": -1.25, "slab_gap_eV": 4.475, "highest_filled_state_shares": {"Si": 0.0, "O": 0.95, "Hf": 0.05, "Y": 0.0}, "lowest_empty_state_shares": {"Si": 0.0, "O": 0.39, "Hf": 0.6, "Y": 0.0}, "threshold_shift_V": 0.648, "largest_force_left_eV_per_angstrom": 0.986, "dopants": {"Y": {"effective_coordination_number": 5.14, "oxygen_bond_angstrom": 2.249, "share_of_its_oxygens_on_Si": 0.42, "share_of_its_oxygens_on_Hf": 0.79}}, "Si_O_Si_bridges": 41, "oxygens_on_one_Si": 14, "O_O_bonds": 0}, "structure_from_the_learned_potentials": {"cell_angstrom": [10.5, 10.5, 28.0], "elements": "Si Si O O O O O Si O O Si O O O Si O O O Si O O Si Si O O O O Si O O O O Si O Si O Si O Si O O O O O Si O Si Si Si O O Si Si O O O O O O Si O O O O O Si O Si Si O Si O O O O Hf O Hf Hf Hf O O O O O O Hf Hf Hf O O O Hf Hf Hf O O O O O Hf O O O O Hf Hf O O Hf O Hf O O O Hf Hf O O O Hf Hf O O Hf O Hf Hf O Hf O Hf O O O O O O O O O O O O Y O O O Y O Y O O Y", "tags": "0001110101000000110010010001101100011110110111111000000001011011000101102221221221121121121221121121222211112222121212121211112221221111111122221111111111", "positions_angstrom": [[7.484, 8.54, 6.206], [7.099, 0.85, 6.195], [1.597, 6.34, 5.864], [3.726, 1.985, 12.76], [10.004, 1.498, 16.501], [6.312, 8.87, 11.832], [4.735, 9.194, 8.873], [1.333, 8.14, 11.087], [6.748, 2.186, 5.328], [10.223, 1.572, 11.185], [2.865, 2.581, 6.331], [6.34, 3.605, 7.439], [8.898, 7.745, 6.253], [1.711, 3.65, 5.894], [1.023, 4.974, 6.505], [5.766, 0.5, 7.094], [0.044, 8.916, 14.781], [4.406, 6.002, 11.619], [5.43, 6.338, 5.97], [4.28, 2.982, 5.691], [8.376, 10.302, 11.689], [6.027, 9.98, 8.345], [9.657, 0.68, 8.025], [8.784, 6.777, 13.041], [5.428, 6.012, 7.585], [2.886, 7.628, 7.821], [1.308, 4.886, 8.107], [5.013, 4.821, 10.745], [1.032, 6.638, 10.507], [9.919, 5.189, 6.314], [6.68, 0.106, 9.68], [9.351, 3.614, 15.073], [6.574, 5.019, 8.222], [10.076, 2.051, 8.819], [5.82, 3.424, 5.898], [1.802, 2.73, 10.222], [6.804, 10.292, 11.27], [6.043, 1.007, 12.016], [1.364, 9.141, 13.891], [6.456, 7.503, 5.54], [3.84, 4.321, 9.725], [10.299, 4.385, 10.086], [7.07, 8.876, 7.754], [1.765, 7.963, 12.694], [10.125, 2.188, 14.966], [6.35, 5.043, 9.813], [8.749, 6.235, 17.187], [4.898, 2.078, 11.673], [9.741, 0.016, 10.866], [3.097, 2.569, 7.93], [2.08, 8.963, 5.735], [1.762, 10.338, 6.565], [2.645, 7.499, 6.216], [8.332, 1.097, 7.215], [2.472, 10.2, 8.009], [7.482, 9.965, 5.394], [10.321, 6.966, 8.264], [2.567, 8.729, 10.233], [4.007, 6.961, 5.527], [0.473, 5.714, 9.276], [5.465, 3.591, 11.726], [2.395, 1.121, 5.81], [9.477, 10.195, 9.276], [4.252, 1.794, 10.194], [0.201, 0.15, 6.894], [9.241, 6.435, 7.143], [7.943, 5.784, 7.834], [0.199, 2.751, 10.108], [3.154, 8.936, 8.743], [0.146, 9.206, 11.196], [3.228, 2.849, 9.488], [5.884, 4.93, 5.242], [5.642, 4.213, 20.742], [5.645, 7.713, 20.735], [8.17, 0.72, 20.936], [0.529, 7.854, 18.454], [8.167, 7.718, 20.933], [4.386, 0.713, 22.319], [6.075, 0.645, 18.491], [9.636, 4.216, 22.331], [2.916, 7.71, 20.926], [7.372, 0.728, 16.958], [6.363, 5.864, 19.126], [0.395, 0.726, 20.737], [10.28, 6.643, 16.761], [8.954, 4.825, 17.985], [4.387, 4.211, 22.324], [0.292, 0.745, 18.496], [7.267, 7.926, 13.327], [5.676, 2.465, 22.699], [4.498, 2.099, 18.412], [0.391, 4.213, 20.748], [9.636, 7.716, 22.32], [5.848, 5.79, 15.762], [0.266, 4.087, 18.701], [3.236, 2.459, 22.753], [1.584, 9.461, 19.088], [6.306, 4.094, 16.814], [0.427, 9.468, 22.682], [9.622, 2.404, 18.79], [1.804, 9.464, 21.214], [0.394, 7.712, 20.737], [2.92, 0.716, 20.928], [3.237, 9.461, 22.74], [1.188, 5.943, 19.05], [2.64, 1.207, 14.119], [5.439, 4.06, 18.647], [9.265, 0.996, 14.281], [8.486, 5.971, 22.752], [9.639, 0.717, 22.322], [5.646, 0.723, 20.74], [1.8, 2.463, 21.227], [1.598, 6.015, 14.648], [5.675, 9.464, 22.686], [2.166, 7.598, 17.248], [7.052, 5.966, 21.224], [2.9, 2.545, 17.327], [8.167, 4.216, 20.945], [3.69, 1.5, 15.788], [3.237, 5.966, 22.75], [6.21, 7.831, 18.594], [7.054, 9.468, 21.223], [1.669, 2.533, 19.091], [3.944, 5.384, 15.249], [9.042, 10.105, 15.727], [6.884, 2.561, 19.057], [4.384, 7.711, 22.314], [1.799, 5.96, 21.227], [8.488, 9.467, 22.751], [2.335, 5.714, 16.499], [0.426, 5.968, 22.698], [7.052, 2.467, 21.229], [4.883, 9.548, 18.098], [1.837, 0.791, 17.267], [9.97, 9.554, 17.622], [7.642, 9.059, 14.857], [2.765, 9.295, 14.774], [5.317, 7.204, 16.927], [1.159, 2.433, 14.518], [1.385, 0.036, 13.109], [8.488, 2.466, 22.758], [5.675, 5.965, 22.691], [0.428, 2.463, 22.701], [2.916, 4.212, 20.942], [3.083, 9.556, 16.984], [7.968, 6.031, 15.77], [3.687, 4.54, 17.747], [7.13, 9.551, 19.196], [3.55, 6.597, 13.435], [5.772, 6.803, 13.998], [8.164, 2.808, 17.125], [1.306, 4.012, 16.929], [8.159, 7.45, 18.032], [9.922, 5.776, 14.504]]}, "structure_after_r2SCAN": {"cell_angstrom": [10.5, 10.5, 28.0], "elements": "Si Si O O O O O Si O O Si O O O Si O O O Si O O Si Si O O O O Si O O O O Si O Si O Si O Si O O O O O Si O Si Si Si O O Si Si O O O O O O Si O O O O O Si O Si Si O Si O O O O Hf O Hf Hf Hf O O O O O O Hf Hf Hf O O O Hf Hf Hf O O O O O Hf O O O O Hf Hf O O Hf O Hf O O O Hf Hf O O O Hf Hf O O Hf O Hf Hf O Hf O Hf O O O O O O O O O O O O Y O O O Y O Y O O Y", "tags": "0001110101000000110010010001101100011110110111111000000001011011000101102221221221121121121221121121222211112222121212121211112221221111111122221111111111", "positions_angstrom": [[7.484, 8.54, 6.206], [7.099, 0.85, 6.195], [1.597, 6.34, 5.864], [3.889, 2.238, 12.666], [10.258, 1.186, 16.47], [6.659, 8.656, 11.802], [4.735, 9.194, 8.873], [1.357, 8.112, 11.117], [6.748, 2.186, 5.328], [10.366, 1.575, 11.188], [2.865, 2.581, 6.331], [6.34, 3.605, 7.439], [8.898, 7.745, 6.253], [1.711, 3.65, 5.894], [1.023, 4.974, 6.505], [5.766, 0.5, 7.094], [0.436, 8.801, 14.86], [4.6, 5.675, 11.783], [5.43, 6.338, 5.97], [4.28, 2.982, 5.691], [8.41, 10.494, 11.65], [6.027, 9.98, 8.345], [9.657, 0.68, 8.025], [8.952, 6.453, 13.08], [5.428, 6.012, 7.585], [2.886, 7.628, 7.821], [1.308, 4.886, 8.107], [5.207, 4.638, 10.762], [1.014, 6.647, 10.479], [9.919, 5.189, 6.314], [6.699, 0.05, 9.697], [9.327, 3.276, 15.152], [6.574, 5.019, 8.222], [10.076, 2.051, 8.819], [5.82, 3.424, 5.898], [1.842, 2.796, 10.198], [6.874, 10.163, 11.274], [5.878, 0.697, 12.04], [1.76, 8.816, 13.958], [6.456, 7.503, 5.54], [4.01, 4.199, 9.74], [10.301, 4.38, 10.061], [7.07, 8.876, 7.754], [1.843, 7.752, 12.659], [10.199, 1.917, 14.958], [6.45, 5.095, 9.811], [8.96, 5.897, 17.221], [4.992, 1.939, 11.573], [9.814, 0.04, 10.885], [3.097, 2.569, 7.93], [2.08, 8.963, 5.735], [1.762, 10.338, 6.565], [2.645, 7.499, 6.216], [8.332, 1.097, 7.215], [2.472, 10.2, 8.009], [7.482, 9.965, 5.394], [10.321, 6.966, 8.264], [2.558, 8.726, 10.23], [4.007, 6.961, 5.527], [0.464, 5.716, 9.264], [5.839, 3.288, 11.448], [2.395, 1.121, 5.81], [9.578, 10.18, 9.29], [4.208, 1.642, 10.168], [0.201, 0.15, 6.894], [9.241, 6.435, 7.143], [7.943, 5.784, 7.834], [0.241, 2.761, 10.083], [3.154, 8.936, 8.743], [0.214, 9.243, 11.332], [3.28, 2.796, 9.486], [5.884, 4.93, 5.242], [5.796, 3.866, 20.794], [5.798, 7.367, 20.787], [8.324, 0.373, 20.988], [0.675, 7.525, 18.508], [8.321, 7.371, 20.985], [4.54, 0.366, 22.371], [6.272, 0.294, 18.53], [9.789, 3.869, 22.383], [3.07, 7.363, 20.978], [7.565, 0.396, 16.996], [6.553, 5.519, 19.166], [0.549, 0.379, 20.79], [10.482, 6.304, 16.766], [9.16, 4.481, 18.007], [4.541, 3.864, 22.376], [0.524, 0.381, 18.518], [7.435, 7.598, 13.325], [5.83, 2.118, 22.751], [4.702, 1.741, 18.37], [0.545, 3.867, 20.8], [9.79, 7.37, 22.372], [6.035, 5.478, 15.787], [0.428, 3.726, 18.755], [3.39, 2.112, 22.806], [1.684, 9.129, 19.176], [6.473, 3.786, 16.868], [0.581, 9.121, 22.734], [9.808, 2.028, 18.803], [1.958, 9.117, 21.267], [0.547, 7.365, 20.789], [3.074, 0.37, 20.98], [3.391, 9.114, 22.792], [1.335, 5.593, 19.075], [2.794, 1.42, 13.989], [5.608, 3.722, 18.686], [9.429, 0.689, 14.252], [8.64, 5.624, 22.804], [9.793, 0.37, 22.374], [5.8, 0.377, 20.792], [1.954, 2.117, 21.28], [1.707, 5.613, 14.706], [5.829, 9.118, 22.738], [2.338, 7.28, 17.353], [7.206, 5.619, 21.276], [3.061, 2.22, 17.391], [8.321, 3.87, 20.997], [3.76, 1.402, 15.639], [3.391, 5.619, 22.802], [6.426, 7.484, 18.638], [7.208, 9.121, 21.275], [1.845, 2.168, 19.132], [4.089, 5.102, 15.384], [9.303, 9.788, 15.717], [7.049, 2.22, 19.108], [4.538, 7.364, 22.366], [1.953, 5.614, 21.279], [8.642, 9.12, 22.803], [2.445, 5.393, 16.582], [0.58, 5.621, 22.75], [7.206, 2.12, 21.282], [5.063, 9.221, 18.101], [2.123, 0.384, 17.311], [10.158, 9.236, 17.623], [7.94, 8.691, 14.852], [3.092, 8.358, 14.794], [5.582, 6.913, 16.949], [1.145, 2.383, 14.36], [2.043, -0.237, 13.282], [8.642, 2.119, 22.81], [5.829, 5.618, 22.743], [0.582, 2.116, 22.753], [3.07, 3.866, 20.994], [3.339, 9.137, 16.88], [8.148, 5.716, 15.824], [3.827, 4.201, 17.843], [7.308, 9.205, 19.246], [3.634, 6.277, 13.565], [5.948, 6.499, 14.04], [8.323, 2.465, 17.176], [1.462, 3.645, 16.97], [8.409, 7.098, 18.117], [10.047, 5.355, 14.515]]}, "run_times": ["melt and quench of 2 cells with the learned potential PET-MAD, 64 runs (154 atoms): 2,004 to 4,438 s each on 4 vCPUs (AMD EPYC, Intel Xeon).", "r²SCAN relaxation, 128 runs (154 atoms): 98 to 738 s each on 16 vCPUs (AMD EPYC, Intel Xeon).", "HSE06 single point, 4 runs (154 atoms): 364 to 607 s each on 16 vCPUs (AMD EPYC)."]}